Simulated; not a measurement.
{"formula": "SnTeSe", "space_group": "Pnma", "property": "plasma frequency and Fermi velocity", "method": {"name": "r²SCAN+rVV10", "program": "The DFT code and BoltzTraP2 26.3.1", "known_error": "In our tests on 28 metals, its plasma frequencies missed the measured ones by 13% in the median and were mostly too high, most of all in the magnets Fe and FeSn, at 1.7 and 2.6 times the measured."}, "notes": ["BoltzTraP2 interpolated the bands from 1724 irreducible k-points. The sums over the Fermi surface are at 300 K, without spin–orbit coupling. The plasma frequency is Drude's, unscreened. All electrons are taken to have one mean free path λ, which isn't calculated. Correlations that make electrons heavier are left out."], "caution": "Some of these results are doubtful; see the notes after them.", "structure": {"cell": {"a": 16.053, "b": 4.051, "c": 5.883}, "sites": [["Sn", "4c", 0.186, 0.25, 0.1432], ["Te", "4c", 0.4586, 0.25, 0.6414], ["Se", "4c", 0.1972, 0.25, 0.6793]], "relaxed_in": "r²SCAN+rVV10", "starting_structure": "a calculated one from the Alexandria database"}, "values": {"plasma_frequency_eV": 1.09, "rms_fermi_velocity_1e5_m_per_s": 3.55, "resistivity_times_mean_free_path_1e-16_ohm_m2": 165, "lowest_plasma_frequency_eV": 0.53, "highest_plasma_frequency_eV": 1.7, "resistivity_times_mean_free_path_along_best_axis_1e-16_ohm_m2": 74.0, "resistivity_times_mean_free_path_along_worst_axis_1e-16_ohm_m2": 564}, "ground_state": {"method": "r²SCAN+rVV10", "program": "dft", "energy_above_hull_meV_per_atom": 85, "magnetic_order": "none"}, "notes_on_the_results": {"notes": ["The plasma frequency is 1.70 eV along b, 0.61 along a and 0.53 along c, with a root mean square of 1.09. On their own k-mesh, these sums have 0.11 states per eV and atom at the Fermi level.", "The resistivity times λ is 74.0 × 10⁻¹⁶ Ω m² along b, 350 along a and 564 along c, with a harmonic mean of 165.", "In this method it has few carriers, whose number rests on a slight overlap of the bands, so these figures are only rough."]}, "run_times": {"this_property": ["r²SCAN+rVV10 single point with band energies, 10 runs (12 atoms, 120 k-points): from 12 s (bands at 52 k-points) to 58 s (bands at 862 k-points) on 16 vCPUs, summing to 6.4 min.", "BoltzTraP2, band interpolation and Boltzmann transport, 5 runs (12 atoms, 5 bands): from 2 s (52 irreducible k-points) to 18 s (1,724 irreducible k-points) on 4 vCPUs (AMD EPYC), summing to 30 s.", "Together these used 1.7 vCPU-hours."]}}